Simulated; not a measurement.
{"formula": "Er2O2S", "space_group": "P-3m1", "property": "large polarons", "method": {"name": "r²SCAN, by Fröhlich's model and Feynman's solution of it, from the band masses, the Born charges and the vibrations at Γ", "program": "our DFT code", "known_error": "In our tests on six simple semiconductors and halides, the electrons' coupling lay within 20% of the value that follows from measurements in five (listed by Devreese, arXiv:cond-mat/0004497) and was half of it in CuCl (whose measured phonon we took from memory), and holes, edges of d or f bands and compounds of Pb, Bi or Po weren't tested; none of those tests used our PAW files with 4f in the core."}, "notes": ["With 4f held in the core, the band edges are those of the other electrons, and the real crystal may have a 4f level between them.", "Masses are in electron masses, at the polar phonons' energy from each band edge, and α is the Fröhlich coupling. The model leaves out short-range forces, which can trap a carrier whatever its α.", "The remaining notes are on the crystal's structure and ground state.", "Er is calculated as trivalent, with its 4f electrons held in the core, so their moment and levels are left out. Its PAW file is pslibrary's, regenerated with an added f projector that was set by agreement with VASP.", "The gap in r²SCAN is usually too narrow, but the 4f levels that are left out, above all Pr's and Tb's, can really lie inside a wide gap, and make the real one narrower still."], "structure": {"cell": {"a": 3.739, "c": 6.522}, "sites": [["Er", "2d", "1/3", "2/3", 0.2836], ["O", "2d", "1/3", "2/3", 0.6289], ["S", "1a", 0, 0, 0]], "relaxed_in": "r²SCAN", "starting_structure": "a calculated one from the Materials Project"}, "values": {"electron_frohlich_coupling": 1.67, "electron_polaron_binding_meV": 99, "electron_polaron_mass_m_e": 0.92, "hole_frohlich_coupling": 2.37, "hole_polaron_binding_meV": 143, "hole_polaron_mass_m_e": null, "mean_longitudinal_polar_phonon_meV": 58}, "ground_state": {"method": "r²SCAN", "program": "our DFT code", "energy_above_hull_meV_per_atom": 0, "magnetic_order_without_4f_moments": "none"}, "notes_on_the_results": {"notes": ["ε∞ is 4.74 and ε₀ is 12.9, and 1/ε∞ − 1/ε₀, as a mean over directions, is 0.133. The longitudinal polar modes that screen most lie between 34 and 69 meV.", "Electrons, at K: the conductivity mass is 0.67, and α uses ⟨√m⟩² = 0.66. Summed over the polar modes, α is 1.67, and with a mean phonon of 58 meV the length √(ħ/2mω) is 10.0 Å. The polaron is bound by 99.4 meV, and its mass is 0.92. Another valley at Γ, 0.15 eV further from the gap, is left out.", "Holes, at A: the conductivity mass is 1.1, and α uses ⟨√m⟩² = 1.3, over 2 bands. Summed over the polar modes, α is 2.37, and with a mean phonon of 58 meV the length √(ħ/2mω) is 7.0 Å. The polaron is bound by 143 meV, and its mass is 2.0. With the band's anisotropy, the coupling adds to the polaron's mass, to first order, as α = 2.88 would in a round band. The bands' mixing, which is left out, would make the polaron heavier. By direction and band, the masses run from about 0.50 to 13 or more, so one mass stands for them only roughly. The conductivity mass and the polaron's mass are unsure, since they depend on how the band is interpolated and averaged between the calculated directions. The band is no ellipsoid, and by a rough estimate its warping could change the polaron's mass by over a fifth. So the polaron's mass counts as no value.", "Each band within 0.12 eV of an edge is calculated out to 0.4 Å⁻¹ from it, and interpolated smoothly between the calculated directions. The conductivity mass is from the carriers' mean squared speed in those bands, by Boltzmann's weights. Their kT is set to two fifths of the phonons' energy, so that a parabolic band's current would be carried at that energy.", "For the coupling and the range of masses, a band is taken as a parabola in each direction, which understates α and the polaron's mass where it flattens further out. Where it doesn't reach the phonons' energy, the parabola is fitted where it comes nearest to that, and is rough. In the coupling, a split-off band counts by its Boltzmann factor at 300 K, or is left out if it's over 0.04 eV away and flat in some direction. A polaron's mass is the conductivity mass times the factor that Feynman's whole solution gives for the ellipsoid that best fits its band."]}, "run_times": {"this_property": ["Our DFT code, r²SCAN DFPT Γ-point phonons, permittivity and Born charges with their ground state (5 atoms, 144 k-points, 144-point k-mesh for the field's response in a reduced basis, 400-point k-mesh for the sum of the electric susceptibility): 83 s on 4 vCPUs (AMD EPYC).", "Our DFT code, r²SCAN single point with band energies, 4 runs (5 atoms, 144 k-points): from 5 s (bands at 4 k-points) to 7 s (bands at 56 k-points) on 4 vCPUs (AMD EPYC), summing to 24 s.", "Together these used 7.1 vCPU-minutes."]}}